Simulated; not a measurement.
{"formula": "Cs5K3I8", "space_group": "R-3m", "property": "electric field gradients and quadrupole couplings", "method": {"name": "r²SCAN+rVV10", "program": "dft", "known_error": "In our tests on 74 crystals, 83 quadrupole couplings of various elements lay typically 10% from the measured ones, and within 25% four times in five, though small ones can be far off."}, "notes": ["The gradients are for atoms at rest. Vzz is the tensor's principal value of largest size. A coupling is the size of eQVzz/h, for the isotope's tabulated quadrupole moment Q (Stone, IAEA, INDC(NDS)-0833, 2021). A site's number counts its element's sites in the structure's order.", "Spin–orbit coupling is left out, which can move the gradients at and beside I. In our tests it moved some heavy elements' by next to nothing, and Bi's in Bi₂Se₃ by over half.", "The remaining notes are on the crystal's structure and ground state.", "The gap of a halide in r²SCAN+rVV10 is typically 25 to 35% too narrow, by our tests.", "With spin–orbit coupling a gap in r²SCAN+rVV10 is usually too narrow, so it needn't be nearer the real one than the gap without."], "caution": "Some of these results are doubtful; see the notes after them.", "values": {"sites": {"Cs1": {"Vzz_1e21_V_per_m2": 2.57, "asymmetry": 0.0, "isotope": "133Cs", "quadrupole_coupling_size_MHz": 0.213, "highest_NQR_line_MHz": 0.046}, "Cs2": {"Vzz_1e21_V_per_m2": -3.04, "asymmetry": 0.0, "isotope": "133Cs", "quadrupole_coupling_size_MHz": 0.252, "highest_NQR_line_MHz": 0.054}, "Cs3": {"Vzz_1e21_V_per_m2": -1.94, "asymmetry": 0.79, "isotope": "133Cs", "quadrupole_coupling_size_MHz": 0.161, "highest_NQR_line_MHz": 0.032}, "K": {"Vzz_1e21_V_per_m2": 0.3, "asymmetry": 0.94, "isotope": "39K", "quadrupole_coupling_size_MHz": 0.444, "highest_NQR_line_MHz": 0.252}, "I1": {"Vzz_1e21_V_per_m2": -0.53, "asymmetry": 0.0, "Vzz_axis": "along c", "isotope": "127I", "quadrupole_coupling_size_MHz": 8.86, "highest_NQR_line_MHz": 2.66}, "I2": {"Vzz_1e21_V_per_m2": -4.16, "asymmetry": 0.13, "Vzz_axis": "towards a neighbouring Cs", "isotope": "127I", "quadrupole_coupling_size_MHz": 69.2, "highest_NQR_line_MHz": 20.7}}}, "structure": {"cell": {"a": 10.48, "c": 25.902}, "sites": [["Cs", "3a", 0, 0, 0], ["Cs", "3b", 0, 0, 0.5], ["Cs", "9d", 0.5, 0, 0.5], ["K", "9e", 0.5, 0, 0], ["I", "6c", 0, 0, 0.2584], ["I", "18h", 0.1605, 0.8395, 0.5894]], "relaxed_in": "r²SCAN+rVV10", "starting_structure": "a calculated one from the Alexandria database"}, "ground_state": {"method": "r²SCAN+rVV10", "program": "dft", "energy_above_hull_meV_per_atom": 38, "magnetic_order": "none"}, "notes_on_the_results": {"notes": ["By Löwdin's projections, I1's p orbital along the axis of Vzz holds 1.86 electrons, and the two across it 1.86 each on average; I2's p orbital along the axis of Vzz holds 1.81 electrons, and the two across it 1.84 each on average. These counts move charge from anions to cations, so they compare only between sites with like neighbours, and to about 0.03 electron. In our tests an imbalance of under 0.2 electron followed the gradient poorly.", "Where the asymmetry is near 1, Vzz's sign and axis say little."]}, "run_times": {"this_property": ["r²SCAN+rVV10 single point with electric field gradients (16 atoms, 4×4×4 k-mesh): 9 s on 16 vCPUs (AMD EPYC).", "r²SCAN+rVV10 single point (16 atoms, 4×4×4 k-mesh): 16 s on 16 vCPUs (Intel Xeon).", "Together these used 6.7 vCPU-minutes."]}}